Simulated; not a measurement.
{"formula": "Sc2S3", "space_group": "C2/c", "property": "Seebeck coefficient against doping and temperature", "of": {"carriers": "electrons"}, "method": {"name": "Boltzmann equation at a constant relaxation time, on r²SCAN's bands with spin–orbit coupling", "program": "The DFT code and BoltzTraP2 26.3.1", "known_error": "In our only tests with gaps over 1 eV in r²SCAN, on three oxides and TiCoSb, whose gaps reach 2.2 eV, it fell short of all 14 measured coefficients, typically by a third."}, "notes": ["Each mass is that of one parabolic band with as many electrons and the same conductivity or Seebeck coefficient.", "The values without an axis are for grains of all orientations side by side. In so low a symmetry the axes are the conductivity's principal ones, which are found anew at each doping and temperature.", "While one sign of carrier conducts, the coefficient depends on how the relaxation time changes with energy, and not on its length. The second set of values has scattering in proportion to the density of states, which in doped crystals missed measurements by more, nearly always falling short, and sometimes had the wrong sign.", "Doping only moves the Fermi level in the static crystal's bands, which is crude at 10²¹ per cm³. Phonon drag and polarons are left out, and whether the crystal can be so doped or so heated isn't calculated.", "The remaining notes are on the crystal's structure and ground state.", "The gap in r²SCAN is typically 20 to 30% too narrow, by our tests."], "caution": "The crystal's structure or ground state is in some doubt; see the notes after the results.", "values": {"net_doping_per_cm3": [1e+18, 1e+19, 1e+20, 1e+21], "seebeck_coefficient_microvolt_per_K": {"300 K": [-445, -255, -130, -42], "600 K": [-593, -398, -224, -82], "900 K": [-667, -471, -281, -115]}, "seebeck_coefficient_with_scattering_by_density_of_states_microvolt_per_K": {"300 K": [-380, -189, -29, -22], "600 K": [-481, -285, -111, -38], "900 K": [-555, -359, -174, -56]}, "seebeck_coefficient_by_axis_microvolt_per_K": {"best conducting": {"300 K": [-440, -249, -116, -41], "600 K": [-578, -383, -210, -79], "900 K": [-654, -458, -269, -110]}, "second": {"300 K": [-440, -249, -114, -46], "600 K": [-573, -378, -204, -89], "900 K": [-651, -455, -267, -122]}, "third": {"300 K": [-505, -322, -219, -40], "600 K": [-678, -480, -286, -79], "900 K": [-716, -518, -319, -115]}}, "conductivity_over_relaxation_time_1e18_per_ohm_m_s": {"300 K": [0.059, 0.58, 5.4, 42], "600 K": [0.051, 0.51, 4.8, 39], "900 K": [0.045, 0.45, 4.3, 36]}, "conductivity_over_relaxation_time_by_axis_1e18_per_ohm_m_s": {"best conducting": {"300 K": [0.09, 0.89, 7.7, 50], "600 K": [0.072, 0.71, 6.5, 47], "900 K": [0.059, 0.58, 5.5, 43]}, "second": {"300 K": [0.072, 0.71, 6.1, 40], "600 K": [0.056, 0.56, 5.0, 37], "900 K": [0.045, 0.45, 4.2, 33]}, "third": {"300 K": [0.015, 0.15, 2.3, 36], "600 K": [0.026, 0.27, 3.1, 34], "900 K": [0.031, 0.31, 3.3, 32]}}, "undoped_seebeck_coefficient_microvolt_per_K": {"600 K": -316, "900 K": -323}, "undoped_seebeck_coefficient_with_scattering_by_density_of_states_microvolt_per_K": {"600 K": -309, "900 K": -346}, "undoped_seebeck_coefficient_by_axis_microvolt_per_K": {"best conducting": {"600 K": -273, "900 K": -274}, "second": {"600 K": -563, "900 K": -471}, "third": {"600 K": -62, "900 K": -238}}, "undoped_conductivity_over_relaxation_time_1e18_per_ohm_m_s": {"600 K": 1.2e-05, "900 K": 0.002}, "undoped_conductivity_over_relaxation_time_by_axis_1e18_per_ohm_m_s": {"best conducting": {"600 K": 1.6e-05, "900 K": 0.0026}, "second": {"600 K": 1.1e-05, "900 K": 0.0017}, "third": {"600 K": 8e-06, "900 K": 0.0015}}, "undoped_carriers_of_each_sign_per_cm3": {"600 K": 140000000000000.0, "900 K": 2.9e+16}, "fermi_level_above_the_conduction_band_bottom_eV": {"300 K": [-0.07, 0.0, 0.1, 0.28], "600 K": [-0.2, -0.08, 0.05, 0.27], "900 K": [-0.38, -0.2, -0.01, 0.25]}, "conductivity_mass_in_electron_masses": {"300 K": [0.48, 0.48, 0.53, 0.68], "600 K": [0.55, 0.55, 0.58, 0.72], "900 K": [0.63, 0.63, 0.65, 0.78]}, "seebeck_mass_in_electron_masses": {"300 K": [0.69, 0.71, 1.1, 1.4], "600 K": [1.1, 1.1, 1.3, 1.4], "900 K": [1.3, 1.3, 1.4, 1.4]}, "highest_power_factor_over_relaxation_time_1e10_W_per_m_K2_s": {"300 K": 14, "600 K": 33, "900 K": 52}, "doping_at_that_power_factor_per_cm3": {"300 K": 3e+20, "600 K": 4e+20, "900 K": 5e+20}, "seebeck_coefficient_at_that_power_factor_microvolt_per_K": {"300 K": -95, "600 K": -138, "900 K": -156}, "with_a_coefficient_of_at_least_100_microvolt_per_K": {"highest_power_factor_over_relaxation_time_1e10_W_per_m_K2_s": {"300 K": 13}, "doping_at_that_power_factor_per_cm3": {"300 K": 3e+20}, "seebeck_coefficient_at_that_power_factor_microvolt_per_K": {"300 K": -101}}, "gap_of_these_bands_eV": 1.33}, "structure": {"cell": {"a": 6.487, "b": 10.964, "c": 6.362, "beta": 109.91}, "sites": [["Sc", "4e", 0, 0.2435, 0.25], ["Sc", "4e", 0, 0.588, 0.25], ["S", "4c", 0.25, 0.25, 0], ["S", "8f", 0.2307, 0.4117, 0.5001]], "relaxed_in": "r²SCAN", "starting_structure": "a calculated one from the Alexandria database"}, "ground_state": {"method": "r²SCAN", "program": "dft", "energy_above_hull_meV_per_atom": 29, "magnetic_order": "none"}, "notes_on_the_results": {"notes": ["The bands have a gap of 1.33 eV, against a gap of 1.35 eV without spin–orbit coupling.", "Within 0.3 eV of their bottom, the conduction bands have minima at the zone-boundary point k = (0, 1, 0) (one valley) and at the zone-boundary point k = (0.5, 0.5, −0.5) (2 valleys, 0.13 eV higher). Here k is in the reciprocal axes of the conventional cell. Valleys with a barrier of under 15 meV between them count as one. Where two bands cross, the interpolation can make the crossing look like a valley.", "The sums count the calculated bands' states within 1.2 eV of the band edges, with BoltzTraP2's limit on the Fermi function's argument (fd._FD_XMAX) set to 60. For the second set, our script finds the mean squared velocity at each energy in bins of 0.005 meV, on up to eight randomly shifted k-meshes.", "BoltzTraP2 interpolated the bands from 301 k-points that symmetry leaves distinct, and misses further points near the edges by about 1 meV. As a check, the sums were repeated with those further points in the interpolation, with other random shifts. That changes the given tables of Seebeck coefficients and conductivities by 1% or less, with a coefficient's size taken as at least 86 μV/K and at most 500.", "The undoped values hang on the gap, and the coefficient above all on the assumption that electrons and holes have the same relaxation time. At 600 and 900 K they hold only for a perfect crystal, since a real one's defects can outnumber so few carriers. At 300 K so few carriers cross the gap that they aren't given.", "The highest power factor is sought among the dopings of 10¹⁷ to 10²¹ per cm³ that give the coefficient the carriers' own sign, and leave the Fermi level within 0.5 eV of the gap. At 300 K its coefficient is under 100 μV/K in size, so the carriers' own conduction of heat would leave a poor thermoelectric.", "The remaining notes are on the crystal's structure and ground state.", "The crystal lies 29 meV per atom above another structure of this formula, one from the Materials Project in space group Fddd."]}, "run_times": {"this_property": ["r²SCAN+SOC single point with band energies, 3 runs (10 atoms, 48 k-points): from 12 s (bands at 102 k-points) to 32 s (bands at 172 k-points) on 16 vCPUs (Intel Xeon), summing to 68 s.", "BoltzTraP2, band interpolation and Boltzmann transport, 2 runs (10 atoms, 7 bands): 15 s (301 irreducible k-points) and 16 s (337 irreducible k-points) on 4 vCPUs (AMD EPYC).", "BoltzTraP2, band interpolation and search for valleys (10 atoms, 7 bands, 301 irreducible k-points): 3 s on 4 vCPUs (AMD EPYC).", "Together these used 20 vCPU-minutes."]}}